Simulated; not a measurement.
{"formula": "Ir3Ga", "space_group": "I4/mmm", "property": "plasma frequency and Fermi velocity", "method": {"name": "r²SCAN", "program": "The DFT code and BoltzTraP2 26.3.1", "known_error": "In our tests on 28 metals, its plasma frequencies missed the measured ones by 13% in the median and were mostly too high, most of all in the magnets Fe and FeSn, at 1.7 and 2.6 times the measured."}, "notes": ["BoltzTraP2 interpolated the bands from 5517 irreducible k-points. The sums over the Fermi surface are at 300 K, without spin–orbit coupling. The plasma frequency is Drude's, unscreened. All electrons are taken to have one mean free path λ, which isn't calculated. Correlations that make electrons heavier are left out."], "structure": {"cell": {"a": 3.888, "c": 7.491}, "sites": [["Ir", "2a", 0, 0, 0], ["Ir", "4d", 0, 0.5, 0.25], ["Ga", "2b", 0, 0, 0.5]], "relaxed_in": "r²SCAN", "starting_structure": "a calculated one from the Alexandria database"}, "values": {"plasma_frequency_eV": 3.27, "rms_fermi_velocity_1e5_m_per_s": 3.48, "resistivity_times_mean_free_path_1e-16_ohm_m2": 19.1, "lowest_plasma_frequency_eV": 2.33, "highest_plasma_frequency_eV": 3.65, "resistivity_times_mean_free_path_along_best_axis_1e-16_ohm_m2": 15.8, "resistivity_times_mean_free_path_along_worst_axis_1e-16_ohm_m2": 32.7}, "ground_state": {"method": "r²SCAN", "program": "dft", "energy_above_hull_meV_per_atom": 67, "magnetic_order": "none"}, "notes_on_the_results": {"notes": ["The plasma frequency is 3.65 eV in the ab plane and 2.33 along c, with a root mean square of 3.27. On their own k-mesh, these sums have 0.48 states per eV and atom at the Fermi level.", "The resistivity times λ is 15.8 × 10⁻¹⁶ Ω m² in the ab plane and 32.7 along c, with a harmonic mean of 19.1.", "The remaining notes are on the crystal's structure and ground state.", "Spin–orbit coupling takes the ground state's density of states at the Fermi level from 0.45 to 0.54 per eV per atom."]}, "run_times": {"this_property": ["r²SCAN single point with band energies, 7 runs (4 atoms, 800 k-points): from 10 s (bands at 163 k-points) to 18 s (bands at 851 k-points) on 4 vCPUs (AMD EPYC), summing to 93 s.", "r²SCAN single point with band energies, 4 runs (4 atoms, 800 k-points): from 5 s (bands at 1,839 k-points) to 14 s (bands at 2,041 k-points) on 16 vCPUs (AMD EPYC), summing to 37 s.", "BoltzTraP2, band interpolation and Boltzmann transport, 4 runs (4 atoms, 6 bands): from 7 s (163 irreducible k-points) to 29 s (2,041 irreducible k-points) on 4 vCPUs (Intel Xeon), summing to 58 s.", "BoltzTraP2, band interpolation and Boltzmann transport (4 atoms, 6 bands, 5,517 irreducible k-points): 2.1 min on 32 vCPUs (AMD EPYC).", "Together these used 87 vCPU-minutes."]}}